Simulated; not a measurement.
{"title": "HCl breaking the Si–O back bond of (*CH₂)(*O)₂SiF, on α-cristobalite SiO₂(101) with 4.9 single silanols per nm²", "sort": "cleavage of a back bond", "process": "chemical etching, by neutral molecules or atoms in a vacuum, with no ions, light or solvent", "equation": "(*CH₂)(*O)₂SiF + HCl(g) → (*CH₂)(*O)SiClF + *OH", "notation": "A star marks an atom that is bound to the rest of the solid, a dot a dangling bond, and (g) one molecule or atom in the gas.", "surface": "α-cristobalite SiO₂(101) with 4.9 single silanols per nm². CH₂ took the place of one of the O atoms that bind the reacting atom to the solid. On the reacting Si atom, F took the place of OH.", "molecules": ["HCl, hydrogen chloride"], "series": [{"series": "A molecule breaks one of a surface atom's bonds (the proton's relay: none; the surface: α-cristobalite SiO₂(101) with 4.9 single silanols per nm²; the site: 1; the bond: to *O (a back bond); the atom's end groups: F; the atom's bonds to the solid: 3; the atom's replaced neighbours: 1 CH₂)", "what_changes": "the etchant", "here": "HCl"}, {"series": "A molecule breaks one of a surface atom's bonds (the etchant: HCl; the proton's relay: none; the surface: α-cristobalite SiO₂(101) with 4.9 single silanols per nm²; the site: 1; the atom's end groups: F; the atom's bonds to the solid: 3; the atom's replaced neighbours: 1 CH₂; the kind of bond: one to the solid)", "what_changes": "the bond", "here": "to *O (a back bond)"}, {"series": "A molecule breaks one of a surface atom's bonds (the etchant: HCl; the proton's relay: none; the surface: α-cristobalite SiO₂(101) with 4.9 single silanols per nm²; the site: 1; the atom's end groups: F; the atom's bonds to the solid: 3; the kind of bond: one to the solid)", "what_changes": "the atom's replaced neighbours, and where an atom has unlike bonds the one that breaks", "here": "1 CH₂, bond to *O (a back bond)"}], "method": {"slab": "The slab was cut from the bulk crystal, with two sheets of tetrahedra. Its lowest layers are held at the bulk's places, and their cut bonds are capped with H. Its top was annealed with the learned potential PET-MAD-S 1.6, and r²SCAN+rVV10 then chose among several forms. For this record DFT relaxed all but the 40 held atoms of the slab's 113 (Si₃₂CH₁₇O₆₂F), in a periodic cell of 12.86 by 12.86 Å at 99° (1.63 nm²) that is 22.5 Å high. The cell's sides and the held atoms' places were set beforehand, with our DFT code, another plane-wave PAW code.", "dft": "Plane-wave PAW DFT in VASP 6.6.1, with a cutoff of 500 eV, the Γ point alone, Gaussian smearing of 0.01 eV and a dipole correction. Each gas is one molecule in a box, at the same cutoff. The PAW datasets are VASP's C_GW_new, Cl_h, F_GW_new, H_GW, O_GW_new and Si, whose projectors are applied in real space on slabs. Structures were converged on r²SCAN+rVV10's own forces, to 0.03 eV/Å unless a doubt says otherwise, by our optimiser, in which a learned potential only chooses the next point. Each energy is then a single point from a fresh start, with its total moment held at a whole number. Where a closed shell on a slab had orbitals that polarise easily, or a narrow gap, a start with opposed moments was tried too, and a triplet if that won, if the gap was narrow or, in r²SCAN+rVV10, if one atom had filled and empty levels close together. A molecule with a small gap was tried at other total moments. Other methods began from r²SCAN+rVV10's moments, and on a slab kept an open shell's total. The lowest state is given, and that search can miss a lower one. The values in HSE06-D3(BJ), rev-vdW-DF2 and RPBE are such single points on r²SCAN+rVV10's structures, and not those methods' own minima or saddles. RPBE has no dispersion term, so can put a state that dispersion binds, as it does a large adsorbed molecule, far too high. The values on a finer k-mesh are single points on the same structures. Short launches in RPBE start each run, seed its spins, and print the charges of r²SCAN+rVV10's orbitals, which they then hold still. Their energies and forces, of which VASP can warn, aren't used. HSE06's exact exchange is on VASP's coarser grid (PRECFOCK = Fast), which by an estimate puts about 1% of such cases off by 0.02 to 0.05 eV, or over 10% of a small value.", "search": "Paths were searched with the potential PET-MAD (PET-MAD-S 1.6, learned from r²SCAN without spin), with D3(BJ) added. From 2 choices of reacting atoms it relaxed 155 poses with the bonds half made, tried to climb from 5 of them to saddles, and drove the bonds from 16 other starts, and found 16 paths, repeats included. 4 of the lowest paths were then tried in DFT. The record gives one that runs downhill from the gas if there is one, and otherwise the lowest, preferring those without side reactions. Each saddle has a negative curvature in DFT, and was followed down on both sides. A lower path, or another reaction altogether, may exist. Any barrier between the gas and the path's start wasn't searched for in DFT. Beside those counts, a second search from 22 new starts, with another learned potential, offered DFT one further path. The lowest product was also sought by a second search, from new starts. DFT also relaxed an adsorbed form that an earlier search had met on this surface, for this step or another. That gave the adsorbed complex.", "clusters": "A value “on a cluster” is the slab's in HSE06-D3(BJ), plus the named method's less HSE06-D3(BJ)'s on CH8ClFO2Si2, which is cut from each structure around the reacting atoms, with H on its 5 cut bonds. A gas is its own cluster. Those runs are PySCF's, all-electron and scalar-relativistic (X2C), with density fitting and no counterpoise correction. The functionals are in x2c-TZVPPall with added diffuse functions, and the VV10 and rVV10 terms are evaluated on densities that were converged without them. CCSD(T) is on restricted Hartree–Fock orbitals in x2c-TZVPPall, with a frozen core, and without the empty natural orbitals that MP2 and HSE06 hardly fill. MP2 adds those orbitals and the step to x2c-QZVPPall with diffuse functions, without extrapolating. Whatever the cluster leaves out, such as most of a molecule's binding by dispersion, stays the hybrid's. As a test of the cut, the change from r²SCAN+rVV10 to HSE06-D3(BJ) in the reaction energy differs by 0.00 eV between cluster and slab, or 0% of that value. In six steps of deposition, ωB97M-V's values on a cluster lay a mean 0.07 eV (6%) from its values on the whole slab in our DFT code, mostly binding more, and 0.19 eV (25%) for one adsorption.", "zero_point_terms": "They are harmonic, from the vibrations of 10 atoms at and around the reacting bonds, with all the others held. DFT's are from central differences of 0.03 Å, which soften the turning of an X–H, so that a free H₂'s or HF's reads up to about 200i cm⁻¹. "}, "known_errors": ["Where 17 saddles from the same search were set against experiments, mostly for small molecules on silicon and metals, r²SCAN+rVV10's energy from the gas was off by 0.38 eV on average (70% of their mean size), and too low in 16. Against seven measured activation energies of eliminations from silanes, halodisilanes and germanes in the gas, r²SCAN+rVV10 with zero-point terms was off by 0.18 eV on average (8%), and missed our mark on the changes between like reactions (0.28 eV off, or about 100% of their mean size). On those molecules ωB97M-V (7%) and CCSD(T) (5%) met our marks. The highest step of one atom's removal didn't predict the measured activation energies of eight whole etches of Si and SiO₂, and missed our mark. Three of those, all by halogens or their atoms, had a stage for which no path to a stable product was found, and the other five were off by 0.8 eV on average (about 80%). These checks, and any counts of repeated searches, are from calculations in our DFT code, another code. The quickest 26 of 28 steps that were searched afresh in both codes had the same sort of outcome, though in one a search found only a part of the path. Their r²SCAN+rVV10 barriers and other energies differed by a mean 0.018 eV (under 2%), and by at most 0.05 eV but for two reaction energies (0.13 and 0.28 eV), whose searches probably found different products. The other 2 weren't compared.", "In a random 44 steps with a whole barrier, a harder search from another seed moved that by a mean 0.04 eV (3%), and lowered no highest saddle by over 0.05 eV, but in two it found only a barrier 0.3 or 0.5 eV (5 or 48%) higher. Of eight with a partial or stray path, it lowered one by 1.05 eV (75% of those barriers' mean). Of 11 with no barrier, it gave a saddle in one. ", "Energies are electronic ones, extrapolated to no smearing, with no zero-point, thermal or entropy terms and no spin–orbit coupling. They hold for this slab and coverage, and the slab's size wasn't varied for this case."], "reacting_bonds": {"mechanism_searched": "The reacting Si atom gains Cl, and the O atom from which it parts gains H.", "site_and_mechanism": "directly", "bonds_to_form": ["Si81–Cl114", "O78–H115"], "bonds_to_break": ["Cl114–H115", "Si81–O78"]}, "outcome": "One saddle was found on the path.", "values": [{"quantity": "barrier", "definition": "The energy of the saddle less that of the adsorbed complex. The path itself starts 0.31 eV above the latter, and no barrier between those two was calculated.", "eV": {"r²SCAN+rVV10": 1.62, "CCSD(T) on a cluster": null, "HSE06-D3(BJ)": 1.63, "rev-vdW-DF2": 1.53, "RPBE": 1.66, "ωB97M-V on a cluster": null, "r²SCAN+rVV10 on a finer k-mesh": 1.62}, "agreement": "The slab's 3 methods with dispersion span 0.10 eV, or 6% of r²SCAN+rVV10's value.", "zero_point_term_to_add_eV": {"r²SCAN+rVV10": 0.07}}, {"quantity": "saddle's energy from the gas", "definition": "The energy of the saddle less that of the reactants apart. It's negative where the saddle lies below the gas's level.", "eV": {"r²SCAN+rVV10": 1.13, "CCSD(T) on a cluster": 1.33, "HSE06-D3(BJ)": 1.15, "rev-vdW-DF2": 1.07, "RPBE": 1.51, "ωB97M-V on a cluster": 1.18, "r²SCAN+rVV10 on a finer k-mesh": 1.13}, "agreement": "The slab's 3 methods with dispersion agree on the sign, and span 0.08 eV, or 7% of r²SCAN+rVV10's value. RPBE, without dispersion, has the same sign as r²SCAN+rVV10.", "zero_point_term_to_add_eV": {"r²SCAN+rVV10": 0.12}}, {"quantity": "reverse barrier", "definition": "The energy of the saddle less that of the path's end.", "eV": {"r²SCAN+rVV10": 0.36, "CCSD(T) on a cluster": 0.45, "HSE06-D3(BJ)": 0.37, "rev-vdW-DF2": 0.26, "RPBE": 0.34, "ωB97M-V on a cluster": 0.4, "r²SCAN+rVV10 on a finer k-mesh": 0.36}, "agreement": "The slab's 3 methods with dispersion span 0.11 eV, or 31% of r²SCAN+rVV10's value.", "zero_point_term_to_add_eV": {"r²SCAN+rVV10": -0.02}}, {"quantity": "adsorption energy", "definition": "The energy of the adsorbed complex less that of the reactants apart. It's negative where the gas binds, before it reacts. Only places near the reacting sites were searched.", "eV": {"r²SCAN+rVV10": -0.49, "CCSD(T) on a cluster": null, "HSE06-D3(BJ)": -0.48, "rev-vdW-DF2": -0.46, "RPBE": -0.15, "ωB97M-V on a cluster": null, "r²SCAN+rVV10 on a finer k-mesh": -0.49}, "agreement": "The slab's 3 methods with dispersion agree on the sign, and span 0.03 eV, or 6% of r²SCAN+rVV10's value. RPBE, without dispersion, has the same sign as r²SCAN+rVV10.", "zero_point_term_to_add_eV": {"r²SCAN+rVV10": 0.05}}, {"quantity": "reaction energy", "definition": "The energy of the path's end less that of the reactants apart. It's negative where the step releases energy. The product is the minimum in which this path ends, and may not be the lowest.", "eV": {"r²SCAN+rVV10": 0.77, "CCSD(T) on a cluster": 0.88, "HSE06-D3(BJ)": 0.78, "rev-vdW-DF2": 0.81, "RPBE": 1.17, "ωB97M-V on a cluster": 0.79, "r²SCAN+rVV10 on a finer k-mesh": 0.77}, "agreement": "The slab's 3 methods with dispersion agree on the sign, and span 0.04 eV, or 5% of r²SCAN+rVV10's value. RPBE, without dispersion, has the same sign as r²SCAN+rVV10.", "zero_point_term_to_add_eV": {"r²SCAN+rVV10": 0.14}}, {"quantity": "reaction energy to the lowest product found"}], "rate_constants": {"about": "log₁₀ of rates in s⁻¹ over one saddle at one site, by harmonic transition-state theory. Each takes its method's energies, and r²SCAN+rVV10's quantum vibrations of the atoms that the zero-point terms cover, with those under 50 cm⁻¹ raised to that. The spread is that of the methods with dispersion. It isn't the whole error, since tunnelling, other paths, anharmonic motion and the other atoms' entropy are left out. None is given where a barrier is too low for the theory, or from a molecule that the method binds by under 3kT. They haven't been checked against measurements, and aren't rates of growth or etching.", "tables": [{"of": "From the gas over the saddle. It's for a free site and an ideal gas at 1 Torr, and holds while adsorbed molecules mostly desorb again. None is given where they would mostly fill the site.", "rates": [{"celsius": 25, "log10_per_second": {"r²SCAN+rVV10": -18.6, "CCSD(T) on a cluster": -22.1, "HSE06-D3(BJ)": -19.0, "rev-vdW-DF2": -17.7, "RPBE": -25.0, "ωB97M-V on a cluster": -19.5}, "spread_in_decades": 4.4}, {"celsius": 250, "log10_per_second": {"r²SCAN+rVV10": -9.7, "CCSD(T) on a cluster": -11.6, "HSE06-D3(BJ)": -9.9, "rev-vdW-DF2": -9.1, "RPBE": -13.3, "ωB97M-V on a cluster": -10.2}, "spread_in_decades": 2.5}, {"celsius": 600, "log10_per_second": {"r²SCAN+rVV10": -4.8, "CCSD(T) on a cluster": -6.0, "HSE06-D3(BJ)": -4.9, "rev-vdW-DF2": -4.5, "RPBE": -7.0, "ωB97M-V on a cluster": -5.1}, "spread_in_decades": 1.5}]}, {"of": "From the adsorbed complex over the saddle. The molecule can desorb instead, so this doesn't rank gases by how readily they react.", "rates": [{"celsius": 25, "log10_per_second": {"r²SCAN+rVV10": -16.5, "HSE06-D3(BJ)": -16.8, "rev-vdW-DF2": -15.0, "RPBE": -17.2}, "spread_in_decades": 1.8}, {"celsius": 250, "log10_per_second": {"r²SCAN+rVV10": -4.3, "HSE06-D3(BJ)": -4.4, "rev-vdW-DF2": -3.5, "RPBE": null}, "spread_in_decades": 0.9}, {"celsius": 600, "log10_per_second": {"r²SCAN+rVV10": 2.2, "HSE06-D3(BJ)": 2.1, "rev-vdW-DF2": 2.7, "RPBE": null}, "spread_in_decades": 0.6}]}, {"of": "Backwards from the path's end over the saddle.", "rates": [{"celsius": 25, "log10_per_second": {"r²SCAN+rVV10": 6.7, "CCSD(T) on a cluster": 5.2, "HSE06-D3(BJ)": 6.4, "rev-vdW-DF2": 8.3, "RPBE": 7.0, "ωB97M-V on a cluster": 6.0}, "spread_in_decades": 3.1}, {"celsius": 250, "log10_per_second": {"r²SCAN+rVV10": 9.2, "CCSD(T) on a cluster": 8.3, "HSE06-D3(BJ)": 9.0, "rev-vdW-DF2": 10.1, "RPBE": 9.4, "ωB97M-V on a cluster": 8.8}, "spread_in_decades": 1.8}, {"celsius": 600, "log10_per_second": {"r²SCAN+rVV10": 10.5, "CCSD(T) on a cluster": 10.0, "HSE06-D3(BJ)": 10.4, "rev-vdW-DF2": 11.1, "RPBE": 10.6, "ωB97M-V on a cluster": 10.3}, "spread_in_decades": 1.1}]}]}, "notes": ["CCSD(T) on a cluster gave no energy for the adsorbed complex. That calculation wasn't run.", "ωB97M-V on a cluster gave no energy for the adsorbed complex. That calculation wasn't run."], "states": {"about": "All of these are r²SCAN+rVV10's, unless a key names another method. An atom's number is its place in the cell, and a bonded neighbour is any atom within about 1.3 times the sum of the covalent radii, which at a saddle can be a mere contact. Energies count from the surface before the step, with any arriving gas far away. An imaginary wavenumber is from DFT's curvature along a direction that the optimiser's model gave, so its size is roughly a lower limit. Stiff vibrations are the harmonic ones above 1300 cm⁻¹, of the atoms around the reacting bonds alone. A slab's gap and edges are those of the whole thin slab at its k-points, surface states and underside included, so they aren't the material's own. Where a molecule has no bound empty level, its LUMO is a state of its box. The dipole is the whole cell's, and is positive where its positive end is on top. Bader's charges are from VASP's smooth valence density, in basins that critic2 found, and in tests lay up to 0.23 e from those of our DFT code (about 6% of Si's, and 10% of H's). ", "in_order": [{"state": "the surface before the step", "is": "a minimum", "lengths_Å": {"Si81–O78": 1.62}, "stiff_vibrations_per_cm": [1377, 3017, 3072], "bonded_neighbours_Å": {"O78": "Si54 1.62, Si81 1.62", "Si81": "F113 1.60, O78 1.62, O57 1.62, C85 1.83"}, "bader_charges_e": {"O78": -1.63, "Si81": 3.14}, "gap_eV": {"r²SCAN+rVV10": 6.7, "HSE06-D3(BJ)": 7.74}, "band_edges_from_the_vacuum_eV": {"r²SCAN+rVV10": {"highest_filled": -8.18, "lowest_empty": -1.49}, "HSE06-D3(BJ)": {"highest_filled": -9.1, "lowest_empty": -1.35}}, "dipole_e_Å": -0.01, "angles_deg": {"Si81–O78–Si54": 138}}, {"state": "the arriving gas", "is": "a molecule of HCl", "lengths_Å": {"Cl114–H115": 1.28}, "stiff_vibrations_per_cm": [2979], "bonded_neighbours_Å": {"Cl114": "H115 1.28", "H115": "Cl114 1.28"}, "bader_charges_e": {"Cl114": -0.3, "H115": 0.3}, "homo_lumo_gap_eV": {"r²SCAN+rVV10": 7.79, "HSE06-D3(BJ)": 8.3}}, {"state": "the adsorbed complex", "is": "a minimum off the path, the lowest that was found with the gas whole, which may lie at another site", "energy_eV": -0.49, "lengths_Å": {"Cl114–H115": 1.31, "H115–O97": 1.78, "Cl114–H102": 2.34}, "stiff_vibrations_per_cm": [1377, 2512, 3017, 3071], "bonded_neighbours_Å": {"O97": "H101 0.97, Si73 1.64", "H102": "O98 0.97", "Cl114": "H115 1.31", "H115": "Cl114 1.31"}, "bader_charges_e": {"O97": -1.5, "H102": 0.67, "Cl114": -0.42, "H115": 0.41, "sum over the atoms from the gas": -0.01}, "gap_eV": {"r²SCAN+rVV10": 6.6, "HSE06-D3(BJ)": 7.46}, "dipole_e_Å": -0.11}, {"state": "the path's start", "is": "a minimum", "energy_eV": -0.18, "lengths_Å": {"Si81–Cl114": 3.7, "O78–H115": 2.02, "Cl114–H115": 1.29, "Si81–O78": 1.63}}, {"state": "the saddle", "is": "a saddle", "energy_eV": 1.13, "lengths_Å": {"Si81–Cl114": 2.43, "O78–H115": 0.98, "Cl114–H115": 2.12, "Si81–O78": 1.86}, "angles_deg": {"H115–Cl114–Si81": 59, "O78–Si81–Cl114": 76, "Cl114–H115–O78": 113, "Si81–O78–H115": 100}, "stiff_vibrations_per_cm": [1389, 3026, 3075, 3393], "bonded_neighbours_Å": {"O78": "H115 0.98, Si54 1.71, Si81 1.86", "Si81": "F113 1.63, O57 1.65, O78 1.86, C85 1.83, Cl114 2.43", "Cl114": "Si81 2.43", "H115": "O78 0.98"}, "bader_charges_e": {"O78": -1.53, "Si81": 3.06, "Cl114": -0.73, "H115": 0.68, "sum over the atoms from the gas": -0.05}, "gap_eV": {"r²SCAN+rVV10": 6.34, "HSE06-D3(BJ)": 7.26}, "dipole_e_Å": -0.31}, {"state": "the path's end", "is": "a minimum", "energy_eV": 0.77, "lengths_Å": {"Si81–Cl114": 2.08, "O78–H115": 0.97, "Cl114–H115": 3.75, "Si81–O78": 2.64}, "stiff_vibrations_per_cm": [1383, 3016, 3081, 3679], "bonded_neighbours_Å": {"O78": "H115 0.97, Si54 1.63", "Si81": "F113 1.60, O57 1.63, C85 1.83, Cl114 2.08", "Cl114": "Si81 2.08", "H115": "O78 0.97"}, "bader_charges_e": {"O78": -1.47, "Si81": 3.05, "Cl114": -0.77, "H115": 0.66, "sum over the atoms from the gas": -0.1}, "gap_eV": {"r²SCAN+rVV10": 6.48, "HSE06-D3(BJ)": 7.49}, "dipole_e_Å": 0.02}]}, "structures": {"about": "Positions in Å of the reacting groups and the atoms that hold them, with the vacuum along +z. The minima and saddles are r²SCAN+rVV10's. The slab is periodic in its plane, so two bonded atoms may be printed a cell apart.", "the path's start": "Si54 4.57 0.38 11.30; O57 7.30 -1.59 11.56; O78 5.77 0.39 12.43; Si81 7.08 -0.53 12.75; C85 8.49 0.54 13.17; F113 6.65 -1.42 14.02; Cl114 5.62 1.38 15.57; H115 5.64 1.17 14.29", "the saddle": "Si54 4.67 0.37 11.30; O57 7.36 -1.48 11.68; O78 6.07 0.55 12.27; Si81 7.27 -0.61 13.09; C85 8.65 0.57 13.29; F113 7.39 -1.90 14.07; Cl114 5.83 0.15 14.90; H115 5.87 1.15 13.02", "the path's end": "Si54 4.85 0.41 11.36; O57 7.59 -1.72 12.06; O78 6.28 0.75 12.08; Si81 7.82 -0.90 13.44; C85 8.74 0.68 13.33; F113 8.64 -1.86 14.42; Cl114 6.10 -0.78 14.59; H115 6.93 1.05 11.42"}, "run_times": ["relaxations with the learned potential PET-MAD and D3(BJ) (113 atoms): 54 s on 8 vCPUs (Intel Xeon).", "search for the lowest product with the learned potential PET-MAD and D3(BJ) (115 atoms): 564 s on 16 vCPUs (AMD EPYC).", "search for the step's paths with the learned potential PET-MAD and D3(BJ) (115 atoms): 3,795 s on 16 vCPUs (AMD EPYC).", "starts for a second search with the learned potential PET-MAD and D3(BJ) (115 atoms): 375 s on 8 vCPUs (AMD EPYC).", "searches for saddles and their ends with a learned potential, and not DFT (115 atoms): 103 s on one shared H100.", "single points on a second search's paths with the learned potential PET-MAD and D3(BJ) (115 atoms): 58 s on 4 vCPUs (AMD EPYC).", "first guesses at the step's saddles with the learned potential PET-MAD and D3(BJ) (115 atoms): 492 s on 16 vCPUs (AMD EPYC).", "relaxations with a learned potential, and not DFT (115 atoms): 53 s on one shared H100.", "checks of the proposed structures with the learned potential PET-MAD and D3(BJ) (115 atoms): 22 s on 8 vCPUs (AMD EPYC).", "single points of a molecule or a capped cluster in HSE06-D3(BJ), ωB97M-V, r²SCAN+rVV10, in a triple-zeta basis, in PySCF, 4 runs (2 to 15 atoms): 6 to 108 s each on 8 vCPUs (AMD EPYC, Intel Xeon).", "CCSD(T) of a molecule or a capped cluster in a triple-zeta basis, with MP2 in a quadruple-zeta one, in PySCF, 2 runs (2 to 13 atoms): 8 to 116 s each on 8 vCPUs (AMD EPYC).", "CCSD(T) of a molecule or a capped cluster in a triple-zeta basis, with MP2 in a quadruple-zeta one, in PySCF, 2 runs (15 atoms): 183 to 187 s each on 16 vCPUs (AMD EPYC)."]}